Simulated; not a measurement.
{"material": "monolayer HfSe₂ on Nb₂CS₂", "family": "contacts to monolayer semiconductors", "design": {"channel": "HfSe2", "contact": "Nb2CS2", "face": null}, "system": "monolayer HfSe₂ on Nb₂CS₂", "channel": "HfSe₂", "contact": "Nb₂CS₂", "contact_structure": "sulfur-ended MXene", "contact_face": "(0001)", "method": "One unstrained sheet on a slab of the contact, relaxed in r²SCAN+rVV10 by our DFT code, with 0.1 eV of Gaussian smearing, from a structure that the learned potential PET-MAD had chosen and relaxed. The free sheet's HSE06 band edges, with spin–orbit shifts from r²SCAN in VASP, are placed by the electrostatic potential at the sheet's innermost atoms. The values are the cells' weighted mean.", "check_against_measurements": {"summary": "Against published spectra of 18 monolayers on clean conductors (such as those of Bruix et al.), hole barriers were 0.20 eV off (root mean square, and 0.64 at worst), and the change from one channel to another 0.13 eV off, while three monolayer transistors' electron barriers (Xing et al. and Liu et al.) were 0.16 to 0.63 eV under the calculated ones. The change from one contact to another is much less sure: in those spectra it was 0.23 eV off, no better than predicting no change (0.20), and in devices, mostly of thicker flakes that were calculated as one sheet, it was 0.34 eV off against 0.42, a gain that rests on one laboratory's series, with only 5 of 14 large calculated changes measured at half their size or more. One more measured contact gave no result, as its relaxation didn't settle. A later comparison, with one spectrum each of MoSSe, WSSe, PtTe₂, phosphorene, arsenene and PbI₂ (such as that of Sakano et al.), was worse: their hole barriers were 0.38 eV off (0.73 for phosphorene), and a change of channel 0.41 eV, against 0.73 for predicting none. Beyond those, only the dichalcogenides of Mo and W, PtSe₂, InSe and GaSe were compared. The other properties, the metallic compounds and most of the other contacts weren't.", "properties": {"electron barrier": {"bar": "missed, with an error of 0.23 eV in a change of contact in spectra, against 0.20 for predicting no change, though it met the bar in devices and, over all the spectra, for a change of channel", "least_change_taken_as_resolved": "0.45 eV"}, "hole barrier": {"bar": "missed, with an error of 0.23 eV in a change of contact in spectra, against 0.20 for predicting no change, though it met the bar in devices and, over all the spectra, for a change of channel", "least_change_taken_as_resolved": "0.45 eV"}}, "failed": {"a barrier's change between two contacts, against spectra": "an error in a change of 0.23 eV, against a bar of 0.40 and 0.20 for predicting no change, though it beat that against devices"}}, "limits": "This is an ideal, clean and static contact to an undoped sheet, unlike a metal that is evaporated straight onto one. The free sheet's edges are moved rigidly, which leaves out the contact's screening of the gap and the mixing of their states. Barriers read from transistors can be far lower. Only pure Fe, Co and Ni have spin, and no charge density wave is looked for, though a contact's free top layer can relax into one. The sheet can shift one thin slab's work function by up to about 0.3 eV.", "definitions": "The electron barrier is the sheet's conduction edge less the Fermi level, and the hole barrier the Fermi level less its valence edge. The spacing is between the two facing planes of atoms. The work of separation parts the two without letting either relax.", "free_sheet": {"structure": "1T", "lattice_A": [3.754, 3.754], "ionisation_energy_eV": 5.908, "electron_affinity_eV": 4.772}, "values": {"electron_barrier_eV": 0.904, "hole_barrier_eV": 0.232, "work_function_of_slab_underside_eV": 5.791, "vacuum_level_change_on_adding_sheet_eV": -0.118, "rigid_work_of_separation_J_per_m2": 0.277, "spacing_between_outer_planes_A": 3.316}, "cells": [{"contact_thickness": "2 layers", "contact_strains": [-0.0084, -0.0084], "area_A2": 36.62, "weight": 0.538, "values": {"electron_barrier_eV": 0.861, "hole_barrier_eV": 0.275, "work_function_of_slab_underside_eV": 5.736, "vacuum_level_change_on_adding_sheet_eV": -0.107, "rigid_work_of_separation_J_per_m2": 0.279, "spacing_between_outer_planes_A": 3.32}, "largest_force_eV_per_A": 0.002, "structure_from_learned_potential": {"cell_A": [[-0.0, 6.503, 0.0], [-5.632, -3.251, 0.0], [0.0, 0.0, 35.186]], "symbols": ["Hf", "Se", "Se", "Hf", "Se", "Se", "Hf", "Se", "Se", "S", "S", "S", "S", "Nb", "Nb", "Nb", "Nb", "C", "C", "C", "C", "Nb", "Nb", "Nb", "Nb", "S", "S", "S", "S", "S", "S", "S", "S", "Nb", "Nb", "Nb", "Nb", "C", "C", "C", "C", "Nb", "Nb", "Nb", "Nb", "S", "S", "S", "S"], "positions_A": [[-9.068, 0.775, 26.632], [-9.063, 2.946, 28.186], [-7.184, 1.857, 25.08], [-5.314, 0.769, 26.637], [-5.312, 2.947, 28.186], [-3.44, 1.861, 25.089], [-7.188, 4.023, 26.627], [-7.19, 6.194, 28.186], [-5.308, 5.111, 25.076], [-0.001, 3.261, 21.634], [-2.81, 1.629, 21.626], [0.001, 0.003, 21.638], [-2.821, -1.622, 21.632], [-0.941, 4.881, 20.003], [-3.756, 3.254, 20.0], [-0.935, 1.628, 20.0], [-3.756, 0.002, 19.999], [-1.878, 3.255, 18.806], [-4.694, 1.629, 18.805], [-1.878, 0.004, 18.806], [-4.693, -1.622, 18.804], [0.001, 3.254, 17.612], [-2.815, 1.628, 17.612], [0.001, 0.003, 17.612], [-2.816, -1.623, 17.612], [-0.939, 4.877, 15.981], [-3.754, 3.252, 15.981], [-0.939, 1.626, 15.981], [-3.754, 0.0, 15.981], [0.0, 3.252, 12.656], [-2.816, 1.626, 12.656], [0.0, 0.0, 12.656], [-2.816, -1.626, 12.656], [-0.939, 4.877, 11.024], [-3.754, 3.252, 11.024], [-0.939, 1.626, 11.024], [-3.754, 0.0, 11.024], [-1.877, 3.252, 9.828], [-4.693, 1.626, 9.828], [-1.877, 0.0, 9.828], [-4.693, -1.626, 9.828], [0.0, 3.252, 8.634], [-2.816, 1.626, 8.634], [0.0, 0.0, 8.634], [-2.816, -1.626, 8.634], [-0.939, 4.877, 7.0], [-3.754, 3.252, 7.0], [-0.939, 1.626, 7.0], [-3.754, 0.0, 7.0]]}, "structure_after_dft": {"cell_A": [[-0.0, 6.503, 0.0], [-5.632, -3.251, 0.0], [0.0, 0.0, 35.186]], "symbols": ["Hf", "Se", "Se", "Hf", "Se", "Se", "Hf", "Se", "Se", "S", "S", "S", "S", "Nb", "Nb", "Nb", "Nb", "C", "C", "C", "C", "Nb", "Nb", "Nb", "Nb", "S", "S", "S", "S", "S", "S", "S", "S", "Nb", "Nb", "Nb", "Nb", "C", "C", "C", "C", "Nb", "Nb", "Nb", "Nb", "S", "S", "S", "S"], "positions_A": [[-9.066, 0.78, 26.413], [-9.063, 2.945, 27.97], [-7.183, 1.861, 24.854], [-5.313, 0.778, 26.42], [-5.314, 2.949, 27.972], [-3.443, 1.864, 24.865], [-7.187, 4.029, 26.408], [-7.19, 6.196, 27.97], [-5.31, 5.112, 24.852], [-0.002, 3.257, 21.539], [-2.809, 1.623, 21.527], [0.001, -0.003, 21.544], [-2.821, -1.627, 21.537], [-0.941, 4.879, 19.904], [-3.756, 3.25, 19.904], [-0.933, 1.625, 19.903], [-3.756, -0.0, 19.903], [-1.877, 3.251, 18.709], [-4.694, 1.625, 18.708], [-1.878, 0.0, 18.708], [-4.692, -1.626, 18.708], [0.0, 3.252, 17.512], [-2.815, 1.625, 17.512], [0.0, -0.0, 17.512], [-2.818, -1.626, 17.512], [-0.939, 4.877, 15.878], [-3.754, 3.252, 15.878], [-0.939, 1.626, 15.878], [-3.754, 0.0, 15.878], [0.0, 3.252, 12.863], [-2.816, 1.626, 12.863], [0.0, 0.0, 12.863], [-2.816, -1.626, 12.863], [-0.939, 4.877, 11.23], [-3.754, 3.252, 11.23], [-0.939, 1.626, 11.23], [-3.754, 0.0, 11.23], [-1.877, 3.252, 10.032], [-4.693, 1.626, 10.032], [-1.877, 0.0, 10.032], [-4.693, -1.626, 10.032], [0.0, 3.252, 8.838], [-2.816, 1.626, 8.838], [0.0, 0.0, 8.838], [-2.816, -1.626, 8.838], [-0.939, 4.877, 7.203], [-3.754, 3.252, 7.203], [-0.939, 1.626, 7.203], [-3.754, 0.0, 7.203]]}}, {"contact_thickness": "2 layers", "contact_strains": [0.0098, 0.0098], "area_A2": 85.45, "weight": 0.462, "values": {"electron_barrier_eV": 0.955, "hole_barrier_eV": 0.182, "work_function_of_slab_underside_eV": 5.855, "vacuum_level_change_on_adding_sheet_eV": -0.131, "rigid_work_of_separation_J_per_m2": 0.275, "spacing_between_outer_planes_A": 3.311}, "largest_force_eV_per_A": 0.004, "structure_from_learned_potential": {"cell_A": [[-1.877, 9.754, 0.0], [-7.509, -6.503, 0.0], [0.0, 0.0, 34.99]], "symbols": ["Hf", "Se", "Se", "Hf", "Se", "Se", "Hf", "Se", "Se", "Hf", "Se", "Se", "Hf", "Se", "Se", "Hf", "Se", "Se", "Hf", "Se", "Se", "S", "S", "S", "S", "S", "S", "S", "S", "S", "Nb", "Nb", "Nb", "Nb", "Nb", "Nb", "Nb", "Nb", "Nb", "C", "C", "C", "C", "C", "C", "C", "C", "C", "Nb", "Nb", "Nb", "Nb", "Nb", "Nb", "Nb", "Nb", "Nb", "S", "S", "S", "S", "S", "S", "S", "S", "S", "S", "S", "S", "S", "S", "S", "S", "S", "S", "Nb", "Nb", "Nb", "Nb", "Nb", "Nb", "Nb", "Nb", "Nb", "C", "C", "C", "C", "C", "C", "C", "C", "C", "Nb", "Nb", "Nb", "Nb", "Nb", "Nb", "Nb", "Nb", "Nb", "S", "S", "S", "S", "S", "S", "S", "S", "S"], "positions_A": [[-6.963, -3.974, 26.432], [-6.962, -1.803, 27.989], [-5.088, -2.881, 24.874], [-8.84, -0.721, 26.436], [-8.839, 1.45, 27.99], [-6.962, 0.364, 24.879], [-5.09, -0.724, 26.434], [-5.086, 1.45, 27.989], [-3.207, 0.356, 24.89], [-6.962, 2.527, 26.434], [-6.958, 4.705, 27.982], [-5.089, 3.61, 24.874], [-1.332, -0.728, 26.434], [-1.331, 1.449, 27.985], [0.551, 0.366, 24.889], [-3.211, 2.529, 26.434], [-3.214, 4.704, 27.983], [-1.336, 3.617, 24.888], [-5.087, 5.78, 26.418], [-5.086, 7.947, 27.983], [-3.198, 6.864, 24.875], [-1.255, 6.507, 21.469], [-3.752, 4.344, 21.469], [-0.621, 3.254, 21.458], [-6.262, 2.173, 21.468], [-3.131, 1.097, 21.457], [-0.008, 0.001, 21.455], [-5.633, -1.077, 21.469], [-4.389, 7.596, 21.467], [-6.886, 5.418, 21.468], [-2.509, 7.946, 19.854], [-5.009, 5.782, 19.858], [-1.879, 4.699, 19.856], [-7.512, 3.613, 19.854], [-4.385, 2.535, 19.855], [-1.254, 1.448, 19.849], [-6.887, 0.363, 19.857], [-3.759, -0.719, 19.855], [-6.256, -2.888, 19.855], [-3.132, 6.145, 18.679], [-5.634, 3.978, 18.679], [-2.505, 2.895, 18.678], [-8.138, 1.809, 18.679], [-5.008, 0.728, 18.68], [-1.88, -0.357, 18.678], [-7.511, -1.441, 18.68], [-4.382, -2.525, 18.679], [-6.885, -4.693, 18.678], [-1.253, 6.506, 17.503], [-3.756, 4.339, 17.504], [-0.626, 3.255, 17.503], [-6.259, 2.17, 17.503], [-3.131, 1.087, 17.503], [-0.001, 0.002, 17.503], [-5.633, -1.081, 17.503], [-4.382, 7.589, 17.504], [-6.884, 5.421, 17.504], [-2.503, 7.948, 15.896], [-5.006, 5.78, 15.896], [-1.877, 4.697, 15.896], [-7.509, 3.613, 15.896], [-4.38, 2.529, 15.896], [-1.252, 1.445, 15.896], [-6.883, 0.361, 15.896], [-3.754, -0.722, 15.896], [-6.257, -2.89, 15.896], [-1.252, 6.503, 12.574], [-3.754, 4.335, 12.574], [-0.626, 3.252, 12.574], [-6.257, 2.168, 12.574], [-3.129, 1.084, 12.574], [0.0, 0.0, 12.574], [-5.632, -1.084, 12.574], [-4.38, 7.587, 12.574], [-6.883, 5.419, 12.574], [-2.503, 7.948, 10.965], [-5.006, 5.78, 10.965], [-1.877, 4.697, 10.965], [-7.509, 3.613, 10.965], [-4.38, 2.529, 10.965], [-1.252, 1.445, 10.965], [-6.883, 0.361, 10.965], [-3.754, -0.722, 10.965], [-6.257, -2.89, 10.965], [-3.129, 6.142, 9.786], [-5.632, 3.974, 9.786], [-2.503, 2.89, 9.786], [-8.135, 1.806, 9.786], [-5.006, 0.722, 9.786], [-1.877, -0.361, 9.786], [-7.509, -1.445, 9.786], [-4.38, -2.529, 9.786], [-6.883, -4.697, 9.786], [-1.252, 6.503, 8.611], [-3.754, 4.335, 8.611], [-0.626, 3.252, 8.611], [-6.257, 2.168, 8.611], [-3.129, 1.084, 8.611], [0.0, 0.0, 8.611], [-5.632, -1.084, 8.611], [-4.38, 7.587, 8.611], [-6.883, 5.419, 8.611], [-2.503, 7.948, 7.0], [-5.006, 5.78, 7.0], [-1.877, 4.697, 7.0], [-7.509, 3.613, 7.0], [-4.38, 2.529, 7.0], [-1.252, 1.445, 7.0], [-6.883, 0.361, 7.0], [-3.754, -0.722, 7.0], [-6.257, -2.89, 7.0]]}, "structure_after_dft": {"cell_A": [[-1.877, 9.754, 0.0], [-7.509, -6.503, 0.0], [0.0, 0.0, 34.99]], "symbols": ["Hf", "Se", "Se", "Hf", "Se", "Se", "Hf", "Se", "Se", "Hf", "Se", "Se", "Hf", "Se", "Se", "Hf", "Se", "Se", "Hf", "Se", "Se", "S", "S", "S", "S", "S", "S", "S", "S", "S", "Nb", "Nb", "Nb", "Nb", "Nb", "Nb", "Nb", "Nb", "Nb", "C", "C", "C", "C", "C", "C", "C", "C", "C", "Nb", "Nb", "Nb", "Nb", "Nb", "Nb", "Nb", "Nb", "Nb", "S", "S", "S", "S", "S", "S", "S", "S", "S", "S", "S", "S", "S", "S", "S", "S", "S", "S", "Nb", "Nb", "Nb", "Nb", "Nb", "Nb", "Nb", "Nb", "Nb", "C", "C", "C", "C", "C", "C", "C", "C", "C", "Nb", "Nb", "Nb", "Nb", "Nb", "Nb", "Nb", "Nb", "Nb", "S", "S", "S", "S", "S", "S", "S", "S", "S"], "positions_A": [[-6.957, -3.968, 26.233], [-6.959, -1.801, 27.79], [-5.086, -2.88, 24.665], [-8.836, -0.718, 26.23], [-8.835, 1.448, 27.789], [-6.958, 0.365, 24.668], [-5.083, -0.718, 26.232], [-5.084, 1.45, 27.789], [-3.204, 0.356, 24.682], [-6.958, 2.532, 26.23], [-6.953, 4.704, 27.783], [-5.084, 3.611, 24.663], [-1.327, -0.721, 26.233], [-1.328, 1.45, 27.787], [0.555, 0.371, 24.683], [-3.207, 2.534, 26.231], [-3.211, 4.703, 27.782], [-1.336, 3.619, 24.68], [-5.082, 5.784, 26.211], [-5.081, 7.944, 27.784], [-3.197, 6.869, 24.665], [-1.252, 6.501, 21.367], [-3.748, 4.338, 21.367], [-0.618, 3.247, 21.352], [-6.259, 2.167, 21.367], [-3.128, 1.093, 21.35], [-0.008, -0.005, 21.349], [-5.631, -1.082, 21.367], [-4.387, 7.592, 21.364], [-6.884, 5.412, 21.366], [-2.505, 7.942, 19.753], [-5.006, 5.78, 19.76], [-1.874, 4.696, 19.754], [-7.511, 3.61, 19.754], [-4.384, 2.533, 19.754], [-1.251, 1.446, 19.748], [-6.884, 0.361, 19.755], [-3.756, -0.719, 19.754], [-6.252, -2.889, 19.754], [-3.13, 6.14, 18.573], [-5.632, 3.975, 18.573], [-2.503, 2.891, 18.57], [-8.136, 1.805, 18.573], [-5.006, 0.724, 18.573], [-1.878, -0.362, 18.57], [-7.508, -1.446, 18.573], [-4.379, -2.529, 18.573], [-6.882, -4.697, 18.57], [-1.251, 6.502, 17.391], [-3.754, 4.337, 17.391], [-0.623, 3.253, 17.388], [-6.258, 2.166, 17.391], [-3.131, 1.086, 17.388], [-0.0, -0.003, 17.388], [-5.632, -1.083, 17.391], [-4.382, 7.586, 17.391], [-6.882, 5.418, 17.391], [-2.503, 7.948, 15.781], [-5.006, 5.78, 15.781], [-1.877, 4.697, 15.781], [-7.509, 3.613, 15.781], [-4.38, 2.529, 15.781], [-1.252, 1.445, 15.781], [-6.883, 0.361, 15.781], [-3.754, -0.722, 15.781], [-6.257, -2.89, 15.781], [-1.252, 6.503, 12.787], [-3.754, 4.335, 12.787], [-0.626, 3.252, 12.787], [-6.257, 2.168, 12.787], [-3.129, 1.084, 12.787], [0.0, 0.0, 12.787], [-5.632, -1.084, 12.787], [-4.38, 7.587, 12.787], [-6.883, 5.419, 12.787], [-2.503, 7.948, 11.178], [-5.006, 5.78, 11.178], [-1.877, 4.697, 11.178], [-7.509, 3.613, 11.178], [-4.38, 2.529, 11.178], [-1.252, 1.445, 11.178], [-6.883, 0.361, 11.178], [-3.754, -0.722, 11.178], [-6.257, -2.89, 11.178], [-3.129, 6.142, 9.995], [-5.632, 3.974, 9.995], [-2.503, 2.89, 9.995], [-8.135, 1.806, 9.995], [-5.006, 0.722, 9.995], [-1.877, -0.361, 9.995], [-7.509, -1.445, 9.995], [-4.38, -2.529, 9.995], [-6.883, -4.697, 9.995], [-1.252, 6.503, 8.815], [-3.754, 4.335, 8.815], [-0.626, 3.252, 8.815], [-6.257, 2.168, 8.815], [-3.129, 1.084, 8.815], [0.0, 0.0, 8.815], [-5.632, -1.084, 8.815], [-4.38, 7.587, 8.815], [-6.883, 5.419, 8.815], [-2.503, 7.948, 7.206], [-5.006, 5.78, 7.206], [-1.877, 4.697, 7.206], [-7.509, 3.613, 7.206], [-4.38, 2.529, 7.206], [-1.252, 1.445, 7.206], [-6.883, 0.361, 7.206], [-3.754, -0.722, 7.206], [-6.257, -2.89, 7.206]]}}], "run_times": ["starting structure from the learned potential PET-MAD, 2 runs (49 to 111 atoms): 25 to 47 s each on 16 vCPUs (AMD EPYC).", "r²SCAN+rVV10 relaxation in our DFT code (49 atoms): 228 s on 16 vCPUs (AMD EPYC).", "r²SCAN+rVV10 single point in our DFT code (49 atoms): 304 s on 16 vCPUs (Intel Xeon).", "r²SCAN+rVV10 single points on the whole and its two parts in our DFT code (49 atoms): 77 s on 16 vCPUs (AMD EPYC).", "r²SCAN+rVV10 relaxation in our DFT code (111 atoms): 253 s on 60 vCPUs (AMD EPYC).", "r²SCAN+rVV10 single point in our DFT code (111 atoms): 199 s on 60 vCPUs (AMD EPYC).", "r²SCAN+rVV10 single points on the whole and its two parts in our DFT code (111 atoms): 77 s on 60 vCPUs (AMD EPYC)."]}